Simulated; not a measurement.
{"formula": "CuInGeSe4", "space_group": "I-4", "property": "point defect", "of": {"defect": "Sn on In's site"}, "method": {"name": "HSE06 supercell at one k-point, with the atoms held where r²SCAN+rVV10 left them after a search in PBEsol, and corrected for its size", "program": "VASP 6.6.1, with our DFT code for the band gap and the permittivities, and pydefect 0.10.1 for the correction", "known_error": "Twenty donors' levels were 0.13 eV from measured ones on average, but the eight deeper than 0.1 eV were 0.3 off and the worst 1.2."}, "notes": ["Charges from +1 to −1 were calculated, in a supercell of 56 atoms whose images lie 11.5 Å apart. There, at one mean-value k-point, away from Γ, VASP relaxed nine defect structures with PBEsol, and then, with r²SCAN+rVV10, the best at each charge that the defect held. A relaxation stops, often at its first step in the second functional, once it is predicted to gain under 4 meV more in the first or 8 meV in the second, and that gain is counted. One that runs out of steps may have up to 50 meV left. The size correction (after Kumagai and Oba) uses a static permittivity of 10.7 to 11.8 by axis.", "Only the nearest neighbours are listed, so longer bonds may be left out.", "The remaining notes are on the crystal's structure and ground state.", "r²SCAN+rVV10 puts Cu's and Ag's filled d levels too high, so such a compound's gap is typically 0.6 to 1.1 eV too narrow, and can close."], "caution": "Some of these results are doubtful; see the notes after them.", "structure": {"cell": {"a": 5.744, "c": 10.655}, "sites": [["Cu", "2a", 0, 0, 0], ["In", "2b", 0, 0, 0.5], ["Ge", "2c", 0, 0.5, 0.25], ["Se", "8g", 0.2372, 0.232, 0.137]], "relaxed_in": "r²SCAN+rVV10", "starting_structure": "a calculated one from the Materials Project"}, "values": {"host_band_gap_eV": 1.74, "stable_charges": [1, 0, -1], "transition_levels": [{"charges": "+1/0", "above_valence_band_eV": 1.39, "below_conduction_band_eV": 0.35}, {"charges": "0/-1", "above_valence_band_eV": 1.51, "below_conduction_band_eV": 0.23}]}, "ground_state": {"method": "r²SCAN+rVV10", "program": "our DFT code", "energy_above_hull_meV_per_atom": 0, "magnetic_order": "none"}, "notes_on_the_results": {"notes": ["VASP then ran HSE06 on three of the defect's structures and on the perfect cell, with the atoms held. Those are the states that were stable in r²SCAN or might become so, and the hybrid hasn't tested any other charge. The valence-band top is the perfect cell's highest level, moved by r²SCAN's step from its k-point to the true top, and the gap of 1.7 eV is HSE06's by our DFT code.", "As the Fermi level rises through the gap, the defect's charge goes from +1 to 0, then −1. (+1/0) lies 1.39 eV above the valence-band top and 0.35 eV below the conduction-band bottom. (0/−1) lies 1.51 eV above the valence-band top and 0.23 eV below the conduction-band bottom.", "Counting from the valence-band top, the study from r²SCAN+rVV10's energies, in the same gap, has (+1/0) at 1.28 eV; (0/−1) at 1.45 eV.", "At a charge of +1, it has 4 Se at 2.58 Å, where In had 4 Se at 2.60 Å. At a charge of 0, with one unpaired electron and 84% of the atoms' spin on one Sn and four Se, it has 4 Se at 2.70 to 2.74 Å, where In had 4 Se at 2.60 Å. At a charge of −1, it has 4 Se at 2.78 to 2.85 Å, where In had 4 Se at 2.60 Å, and lies 0.6 Å off the site.", "The charge 0 is stable by only 0.06 eV, which is within this method's error, so it may not be stable at all.", "Another form of this crystal is 2 meV per atom lower, so this one may be unstable to a distortion that this supercell can't hold."]}, "run_times": {"this_property": ["Our DFT code, r²SCAN single point, 2 runs (7 atoms): 8 s (4×4×4 k-mesh) and 12 s (245 k-points) on 4 vCPUs (AMD EPYC).", "Our DFT code, r²SCAN single point with band energies, 3 runs (7 atoms): from 7 s (4×4×4 k-mesh, bands at 3 k-points) to 14 s (4×4×4 k-mesh, bands at 62 k-points) on 4 vCPUs (AMD EPYC), summing to 28 s.", "Our DFT code, HSE06 single point with band energies (7 atoms, 5×5×5 k-mesh, bands at 2 k-points): 84 s on 16 vCPUs (AMD EPYC).", "Our DFT code, r²SCAN DFPT Γ-point phonons, permittivity and Born charges with their ground state (7 atoms, 128 k-points, 9×9×9 k-mesh for the density and further k-points of its own for the field's response): 6.8 min on 4 vCPUs (Intel Xeon 6975P-C).", "pydefect, finite-size charge corrections, 10 runs: 2 to 3 s each on 4 vCPUs (AMD EPYC), summing to 25 s.", "Its runs, timed or not, include those on the perfect crystal, and the semilocal search for the defect's structures."]}}